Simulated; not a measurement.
{"material": "amorphous La₀.₇Sr₀.₃O₁.₃₅ on GaN", "family": "amorphous insulators on GaN and silicon carbide", "design": {"channel": "GaN", "host": "La", "guest": "Sr", "share": 0.3, "nitrogen": 0}, "what": "one periodic stack of partly crystallised La₀.₇Sr₀.₃O₁.₃₅ and GaN(0001), with two interfaces", "formula": "Ga120La28Sr12H18N120O63", "method": "Quenched from the melt with the learned potential PET-MAD, and partly relaxed in r²SCAN with the channel's inner planes held. The barriers use this stack's line-up, HSE06 edges for the channel, and dielectric-dependent PBE0 edges for the vibrating glass. The channel is two mirrored halves, whose backs are capped with hydrogen and face each other across a gap.", "check_against_measurements": {"summary": "Barriers for holes were compared with 18 photoemission values from three groups, mostly of simple oxides on GaN. A change of insulator within one group's values was 0.63 eV off, against 1.03 eV for predicting no change, but among the metal oxides alone it was hardly better than predicting no change. Barriers for electrons failed the same check (1.6 eV off, no better than no change), and oxynitrides, the interface's own dipole and the other properties are unchecked.", "properties": {"barrier for holes": {"bar": "missed, with an error in a change of 0.63 eV, where 0.5 was allowed and predicting no change gives 1.03", "least_change_taken_as_resolved": "0.65 eV"}}, "failed": {"barrier for electrons": "an error in a change of 1.63 eV, against a bar of 0.50 and 1.60 for predicting no change"}}, "known_limit": "Against 12 measured cases on GaN and SiC, ten of this method's conduction edges were within about 0.8 eV, as often high as low. MgO's was about 3 eV too low, and that of an oxide of Al and Ti 1.5 eV too high. So a change in the barrier for electrons between insulators was no better than predicting none.", "caveats": ["By our own rule, a cell is partly crystallised if its cations' strongest Bragg peak is over half a perfect crystal's. Glassy ones have 0.15 to 0.4 of it, and some lie between.", "The hybrid's gaps of these glasses can miss those of real films by about 2 eV either way. Silica's is 9.9 eV against a measured 8.9 (Afanas'ev and Stesmans, 2000), and MgO's barriers on GaN are 2.3 eV for holes and 0.1 for electrons, against a measured 1.2 and 2.8 (Supardan and colleagues, 2019)."], "caution": "Some of these results are doubtful; see the notes after them.", "against_photoemission": "This very pair wasn't compared. In the check's La₂O₃ on GaN, the barrier for holes is 0.97 eV below one group's measured value. This design may miss by another amount.", "quench_ps": 13.8, "partly_crystallised": true, "strongest_bragg_peak_of_the_cations": 0.562, "barriers_ev": {"electrons": 1.981, "holes": -0.374}, "r2scan_gap_at_one_k_point_ev": 1.296, "largest_force_left_ev_angstrom": 0.312, "structure_from_learned_potential": {"lattice_angstrom": [[9.567, 5.524, 0.0], [-9.567, 5.524, 0.0], [0.0, 0.0, 48.626]], "sites_fractional": [["Ga", 0.0087, 0.4953, 0.58], ["Ga", 0.1552, 0.8186, 0.5788], ["Ga", 0.0045, 0.0062, 0.5782], ["Ga", 0.1715, 0.3382, 0.5702], ["Ga", 0.3369, 0.6762, 0.5805], ["Ga", 0.334, 0.16, 0.5723], ["Ga", 0.4792, 0.4853, 0.5792], ["Ga", 0.6638, 0.8305, 0.5797], ["Ga", 0.4905, 0.0067, 0.5784], ["Ga", 0.6668, 0.332, 0.5704], ["Ga", 0.8285, 0.6661, 0.5711], ["Ga", 0.8229, 0.1551, 0.5794], ["N", 0.1657, 0.6605, 0.5642], ["N", 0.318, 0.9881, 0.5626], ["N", 0.1721, 0.1699, 0.5627], ["N", 0.3326, 0.5097, 0.5626], ["N", 0.5028, 0.8422, 0.5655], ["N", 0.4988, 0.3306, 0.5637], ["N", 0.6542, 0.6546, 0.5655], ["N", 0.8327, 0.9951, 0.5648], ["N", 0.6634, 0.1652, 0.5631], ["N", 0.8377, 0.5001, 0.5662], ["N", 0.9955, 0.8338, 0.5642], ["N", 0.994, 0.3227, 0.5644], ["Ga", 0.1678, 0.666, 0.5243], ["Ga", 0.3318, 0.9969, 0.5227], ["Ga", 0.1661, 0.1656, 0.522], ["Ga", 0.3346, 0.5038, 0.5227], ["Ga", 0.5001, 0.8342, 0.5248], ["Ga", 0.4991, 0.3341, 0.5223], ["Ga", 0.6634, 0.6661, 0.5237], ["Ga", 0.8329, 0.9991, 0.5245], ["Ga", 0.6662, 0.1638, 0.5229], ["Ga", 0.8362, 0.5006, 0.5227], ["Ga", 0.0022, 0.8356, 0.5233], ["Ga", 0.9972, 0.3317, 0.5235], ["N", 0.0, 0.5, 0.5104], ["N", 0.1667, 0.8333, 0.5104], ["N", 0.0, 0.0, 0.5104], ["N", 0.1667, 0.3333, 0.5104], ["N", 0.3333, 0.6667, 0.5104], ["N", 0.3333, 0.1667, 0.5104], ["N", 0.5, 0.5, 0.5104], ["N", 0.6667, 0.8333, 0.5104], ["N", 0.5, 0.0, 0.5104], ["N", 0.6667, 0.3333, 0.5104], ["N", 0.8333, 0.6667, 0.5104], ["N", 0.8333, 0.1667, 0.5104], ["Ga", 0.0, 0.5, 0.4702], ["Ga", 0.1667, 0.8333, 0.4702], ["Ga", 0.0, 0.0, 0.4702], ["Ga", 0.1667, 0.3333, 0.4702], ["Ga", 0.3333, 0.6667, 0.4702], ["Ga", 0.3333, 0.1667, 0.4702], ["Ga", 0.5, 0.5, 0.4702], ["Ga", 0.6667, 0.8333, 0.4702], ["Ga", 0.5, 0.0, 0.4702], ["Ga", 0.6667, 0.3333, 0.4702], ["Ga", 0.8333, 0.6667, 0.4702], ["Ga", 0.8333, 0.1667, 0.4702], ["N", 0.1667, 0.6667, 0.457], ["N", 0.3333, 1.0, 0.457], ["N", 0.1667, 0.1667, 0.457], ["N", 0.3333, 0.5, 0.457], ["N", 0.5, 0.8333, 0.457], ["N", 0.5, 0.3333, 0.457], ["N", 0.6667, 0.6667, 0.457], ["N", 0.8333, 1.0, 0.457], ["N", 0.6667, 0.1667, 0.457], ["N", 0.8333, 0.5, 0.457], ["N", 0.0, 0.8333, 0.457], ["N", 1.0, 0.3333, 0.457], ["Ga", 0.1667, 0.6667, 0.4168], ["Ga", 0.3333, 1.0, 0.4168], ["Ga", 0.1667, 0.1667, 0.4168], ["Ga", 0.3333, 0.5, 0.4168], ["Ga", 0.5, 0.8333, 0.4168], ["Ga", 0.5, 0.3333, 0.4168], ["Ga", 0.6667, 0.6667, 0.4168], ["Ga", 0.8333, 1.0, 0.4168], ["Ga", 0.6667, 0.1667, 0.4168], ["Ga", 0.8333, 0.5, 0.4168], ["Ga", 0.0, 0.8333, 0.4168], ["Ga", 1.0, 0.3333, 0.4168], ["N", 0.0, 0.5, 0.4036], ["N", 0.1667, 0.8333, 0.4036], ["N", 0.0, 0.0, 0.4036], ["N", 0.1667, 0.3333, 0.4036], ["N", 0.3333, 0.6667, 0.4036], ["N", 0.3333, 0.1667, 0.4036], ["N", 0.5, 0.5, 0.4036], ["N", 0.6667, 0.8333, 0.4036], ["N", 0.5, 0.0, 0.4036], ["N", 0.6667, 0.3333, 0.4036], ["N", 0.8333, 0.6667, 0.4036], ["N", 0.8333, 0.1667, 0.4036], ["Ga", 0.0, 0.5, 0.3634], ["Ga", 0.1667, 0.8333, 0.3634], ["Ga", 0.0, 0.0, 0.3634], ["Ga", 0.1667, 0.3333, 0.3634], ["Ga", 0.3333, 0.6667, 0.3634], ["Ga", 0.3333, 0.1667, 0.3634], ["Ga", 0.5, 0.5, 0.3634], ["Ga", 0.6667, 0.8333, 0.3634], ["Ga", 0.5, 0.0, 0.3634], ["Ga", 0.6667, 0.3333, 0.3634], ["Ga", 0.8333, 0.6667, 0.3634], ["Ga", 0.8333, 0.1667, 0.3634], ["N", 0.1667, 0.6667, 0.3502], ["N", 0.3333, 1.0, 0.3502], ["N", 0.1667, 0.1667, 0.3502], ["N", 0.3333, 0.5, 0.3502], ["N", 0.5, 0.8333, 0.3502], ["N", 0.5, 0.3333, 0.3502], ["N", 0.6667, 0.6667, 0.3502], ["N", 0.8333, 1.0, 0.3502], ["N", 0.6667, 0.1667, 0.3502], ["N", 0.8333, 0.5, 0.3502], ["N", 0.0, 0.8333, 0.3502], ["N", 1.0, 0.3333, 0.3502], ["H", 0.3333, 1.0, 0.3292], ["H", 0.1667, 0.1667, 0.3292], ["H", 0.3333, 0.5, 0.3292], ["H", 0.5, 0.8333, 0.3292], ["H", 0.6667, 0.6667, 0.3292], ["H", 0.6667, 0.1667, 0.3292], ["H", 0.8333, 0.5, 0.3292], ["H", 0.0, 0.8333, 0.3292], ["H", 1.0, 0.3333, 0.3292], ["Ga", 0.0041, 0.4966, 0.9996], ["Ga", 0.1806, 0.8325, 0.9962], ["Ga", 0.0033, 0.9996, 0.0064], ["Ga", 0.1689, 0.3385, 0.9983], ["Ga", 0.3364, 0.6687, 0.0109], ["Ga", 0.3317, 0.16, 0.9978], ["Ga", 0.5017, 0.5096, 0.9975], ["Ga", 0.6736, 0.8319, 0.9973], ["Ga", 0.5053, 0.0073, 0.9982], ["Ga", 0.6666, 0.3345, 0.0107], ["Ga", 0.8347, 0.6623, 0.9981], ["Ga", 0.8405, 0.1697, 0.9975], ["N", 0.1661, 0.6653, 0.0143], ["N", 0.3369, 0.9998, 0.0128], ["N", 0.17, 0.1699, 0.0124], ["N", 0.3355, 0.4996, 0.0145], ["N", 0.5073, 0.8381, 0.0118], ["N", 0.4968, 0.3354, 0.0114], ["N", 0.6711, 0.667, 0.0126], ["N", 0.8353, 0.0007, 0.0125], ["N", 0.6736, 0.1686, 0.014], ["N", 0.8385, 0.5008, 0.0142], ["N", 0.0072, 0.8316, 0.0107], ["N", 0.0027, 0.3311, 0.0134], ["Ga", 0.1636, 0.6667, 0.0545], ["Ga", 0.3334, 0.9996, 0.0527], ["Ga", 0.1685, 0.1689, 0.0536], ["Ga", 0.3332, 0.4968, 0.0547], ["Ga", 0.5045, 0.8375, 0.0538], ["Ga", 0.4961, 0.3336, 0.0537], ["Ga", 0.6672, 0.6667, 0.0527], ["Ga", 0.8322, 0.0004, 0.0535], ["Ga", 0.6679, 0.1641, 0.0544], ["Ga", 0.8369, 0.503, 0.0546], ["Ga", 0.0012, 0.8313, 0.053], ["Ga", 0.0002, 0.3327, 0.0531], ["N", 0.0, 0.5, 0.0666], ["N", 0.1667, 0.8333, 0.0666], ["N", 0.0, 0.0, 0.0666], ["N", 0.1667, 0.3333, 0.0666], ["N", 0.3333, 0.6667, 0.0666], ["N", 0.3333, 0.1667, 0.0666], ["N", 0.5, 0.5, 0.0666], ["N", 0.6667, 0.8333, 0.0666], ["N", 0.5, 0.0, 0.0666], ["N", 0.6667, 0.3333, 0.0666], ["N", 0.8333, 0.6667, 0.0666], ["N", 0.8333, 0.1667, 0.0666], ["Ga", 0.0, 0.5, 0.1068], ["Ga", 0.1667, 0.8333, 0.1068], ["Ga", 0.0, 0.0, 0.1068], ["Ga", 0.1667, 0.3333, 0.1068], ["Ga", 0.3333, 0.6667, 0.1068], ["Ga", 0.3333, 0.1667, 0.1068], ["Ga", 0.5, 0.5, 0.1068], ["Ga", 0.6667, 0.8333, 0.1068], ["Ga", 0.5, 0.0, 0.1068], ["Ga", 0.6667, 0.3333, 0.1068], ["Ga", 0.8333, 0.6667, 0.1068], ["Ga", 0.8333, 0.1667, 0.1068], ["N", 0.1667, 0.6667, 0.12], ["N", 0.3333, 1.0, 0.12], ["N", 0.1667, 0.1667, 0.12], ["N", 0.3333, 0.5, 0.12], ["N", 0.5, 0.8333, 0.12], ["N", 0.5, 0.3333, 0.12], ["N", 0.6667, 0.6667, 0.12], ["N", 0.8333, 1.0, 0.12], ["N", 0.6667, 0.1667, 0.12], ["N", 0.8333, 0.5, 0.12], ["N", 0.0, 0.8333, 0.12], ["N", 1.0, 0.3333, 0.12], ["Ga", 0.1667, 0.6667, 0.1602], ["Ga", 0.3333, 1.0, 0.1602], ["Ga", 0.1667, 0.1667, 0.1602], ["Ga", 0.3333, 0.5, 0.1602], ["Ga", 0.5, 0.8333, 0.1602], ["Ga", 0.5, 0.3333, 0.1602], ["Ga", 0.6667, 0.6667, 0.1602], ["Ga", 0.8333, 1.0, 0.1602], ["Ga", 0.6667, 0.1667, 0.1602], ["Ga", 0.8333, 0.5, 0.1602], ["Ga", 0.0, 0.8333, 0.1602], ["Ga", 1.0, 0.3333, 0.1602], ["N", 0.0, 0.5, 0.1734], ["N", 0.1667, 0.8333, 0.1734], ["N", 0.0, 0.0, 0.1734], ["N", 0.1667, 0.3333, 0.1734], ["N", 0.3333, 0.6667, 0.1734], ["N", 0.3333, 0.1667, 0.1734], ["N", 0.5, 0.5, 0.1734], ["N", 0.6667, 0.8333, 0.1734], ["N", 0.5, 0.0, 0.1734], ["N", 0.6667, 0.3333, 0.1734], ["N", 0.8333, 0.6667, 0.1734], ["N", 0.8333, 0.1667, 0.1734], ["Ga", 0.0, 0.5, 0.2136], ["Ga", 0.1667, 0.8333, 0.2136], ["Ga", 0.0, 0.0, 0.2136], ["Ga", 0.1667, 0.3333, 0.2136], ["Ga", 0.3333, 0.6667, 0.2136], ["Ga", 0.3333, 0.1667, 0.2136], ["Ga", 0.5, 0.5, 0.2136], ["Ga", 0.6667, 0.8333, 0.2136], ["Ga", 0.5, 0.0, 0.2136], ["Ga", 0.6667, 0.3333, 0.2136], ["Ga", 0.8333, 0.6667, 0.2136], ["Ga", 0.8333, 0.1667, 0.2136], ["N", 0.1667, 0.6667, 0.2268], ["N", 0.3333, 1.0, 0.2268], ["N", 0.1667, 0.1667, 0.2268], ["N", 0.3333, 0.5, 0.2268], ["N", 0.5, 0.8333, 0.2268], ["N", 0.5, 0.3333, 0.2268], ["N", 0.6667, 0.6667, 0.2268], ["N", 0.8333, 1.0, 0.2268], ["N", 0.6667, 0.1667, 0.2268], ["N", 0.8333, 0.5, 0.2268], ["N", 0.0, 0.8333, 0.2268], ["N", 1.0, 0.3333, 0.2268], ["H", 0.3333, 1.0, 0.2478], ["H", 0.1667, 0.1667, 0.2478], ["H", 0.3333, 0.5, 0.2478], ["H", 0.5, 0.8333, 0.2478], ["H", 0.6667, 0.6667, 0.2478], ["H", 0.6667, 0.1667, 0.2478], ["H", 0.8333, 0.5, 0.2478], ["H", 0.0, 0.8333, 0.2478], ["H", 1.0, 0.3333, 0.2478], ["O", 0.5909, 0.4042, 0.9301], ["La", 0.812, 0.6269, 0.6783], ["O", 0.6302, 0.1483, 0.6717], ["O", 0.8646, 0.4296, 0.9124], ["O", 0.5622, 0.5456, 0.691], ["O", 0.217, 0.5297, 0.9027], ["La", 0.6284, 0.997, 0.7886], ["La", 0.3856, 0.8716, 0.7233], ["O", 0.9085, 0.7561, 0.9035], ["O", 0.1993, 0.2279, 0.741], ["O", 0.0194, 0.4565, 0.6161], ["O", 0.1672, 0.7237, 0.7399], ["O", 0.3608, 0.7018, 0.6177], ["O", 0.451, 0.0583, 0.612], ["O", 0.9165, 0.3134, 0.7335], ["Sr", 0.185, 0.7679, 0.7896], ["O", 0.3248, 0.8587, 0.6686], ["La", 0.2411, 0.3513, 0.8675], ["O", 0.8377, 0.4923, 0.8486], ["La", 0.3357, 0.0874, 0.8522], ["O", 0.8443, 0.1782, 0.9599], ["La", 0.9932, 0.7259, 0.858], ["O", 0.894, 0.0135, 0.7211], ["O", 0.4747, 0.324, 0.7791], ["O", 0.9292, 0.5645, 0.7842], ["O", 0.6314, 0.1642, 0.9086], ["Sr", 0.7258, 0.1189, 0.8587], ["La", 0.3219, 0.1168, 0.7639], ["O", 0.6024, 0.5744, 0.8839], ["O", 0.8258, 0.6257, 0.9618], ["Sr", 0.6807, 0.3899, 0.8062], ["Sr", 0.4936, 0.2688, 0.6824], ["La", 0.3403, 0.7325, 0.8691], ["O", 0.2199, 0.8092, 0.9609], ["O", 0.653, 0.8717, 0.6759], ["Sr", 0.3669, 0.9983, 0.9261], ["Sr", 0.1084, 0.0311, 0.7054], ["La", 0.1642, 0.6403, 0.6498], ["O", 0.1275, 0.3746, 0.7903], ["O", 0.6893, 0.4368, 0.6488], ["O", 0.9438, 0.1946, 0.6638], ["La", 0.8146, 0.3258, 0.6451], ["La", 0.022, 0.3458, 0.9267], ["O", 0.6711, 0.8075, 0.6165], ["La", 0.5264, 0.9442, 0.6432], ["La", 0.9932, 0.192, 0.7592], ["O", 0.3768, 0.2358, 0.8881], ["La", 0.9926, 0.4209, 0.8207], ["O", 0.8292, 0.6697, 0.7275], ["O", 0.4479, 0.8205, 0.9137], ["O", 0.0031, 0.4864, 0.9627], ["O", 0.0931, 0.008, 0.862], ["La", 0.9535, 0.5431, 0.7367], ["O", 0.1194, 0.7757, 0.6146], ["O", 0.4799, 0.5407, 0.9613], ["La", 0.3734, 0.446, 0.7974], ["O", 0.2729, 0.2464, 0.8278], ["Sr", 0.3243, 0.6434, 0.946], ["O", 0.1194, 0.9526, 0.793], ["O", 0.1291, 0.2266, 0.9102], ["Sr", 0.2059, 0.9798, 0.6413], ["Sr", 0.3227, 0.4535, 0.7113], ["O", 0.0084, 0.2547, 0.8505], ["O", 0.3095, 0.14, 0.9608], ["O", 0.4398, 0.6765, 0.7323], ["O", 0.3544, 0.0719, 0.7187], ["Sr", 0.8496, 0.7524, 0.7825], ["O", 0.2614, 0.5012, 0.6656], ["La", 0.0202, 0.0567, 0.8217], ["O", 0.0542, 0.0572, 0.6141], ["O", 0.1505, 0.6641, 0.8363], ["O", 0.6271, 0.9761, 0.7376], ["O", 0.7684, 0.1211, 0.6152], ["O", 0.409, 0.9586, 0.7739], ["La", 0.8544, 0.9674, 0.6451], ["O", 0.568, 0.2174, 0.8462], ["La", 0.6507, 0.3807, 0.8821], ["Sr", 0.0182, 0.6641, 0.932], ["O", 0.247, 0.876, 0.8807], ["O", 0.5611, 0.889, 0.838], ["O", 0.5409, 0.0555, 0.9626], ["O", 0.8395, 0.9822, 0.7872], ["O", 0.788, 0.9791, 0.8912], ["La", 0.6632, 0.9858, 0.9296], ["O", 0.9703, 0.8646, 0.6662], ["O", 0.694, 0.8353, 0.9602], ["O", 0.872, 0.8078, 0.833], ["O", 0.7765, 0.2187, 0.8043], ["La", 0.7194, 0.32, 0.9476], ["O", 0.3794, 0.4088, 0.611], ["O", 0.188, 0.3684, 0.9616], ["O", 0.6163, 0.5987, 0.8053], ["La", 0.7813, 0.1267, 0.7046], ["La", 0.6824, 0.6504, 0.9293], ["La", 0.9903, 0.9938, 0.9012], ["O", 0.9501, 0.5247, 0.6787], ["La", 0.6633, 0.7739, 0.7194], ["O", 0.2552, 0.1974, 0.6684], ["Sr", 0.4997, 0.6055, 0.6453], ["La", 0.3486, 0.3213, 0.9341], ["O", 0.3725, 0.5521, 0.8418], ["La", 0.1659, 0.2983, 0.6417], ["La", 0.6358, 0.7153, 0.8455]]}, "structure_after_r2scan": {"lattice_angstrom": [[9.567, 5.524, 0.0], [-9.567, 5.524, 0.0], [0.0, 0.0, 48.626]], "sites_fractional": [["Ga", 0.0098, 0.4925, 0.5798], ["Ga", 0.1549, 0.8198, 0.5781], ["Ga", 0.0039, 0.0105, 0.5785], ["Ga", 0.1881, 0.339, 0.5765], ["Ga", 0.3359, 0.6788, 0.5801], ["Ga", 0.3438, 0.1537, 0.578], ["Ga", 0.4759, 0.4849, 0.578], ["Ga", 0.664, 0.831, 0.5799], ["Ga", 0.4934, 0.0134, 0.5767], ["Ga", 0.6645, 0.3369, 0.5723], ["Ga", 0.8284, 0.6649, 0.5739], ["Ga", 0.821, 0.1554, 0.5793], ["N", 0.1636, 0.6599, 0.564], ["N", 0.3178, 0.9833, 0.5614], ["N", 0.1796, 0.1673, 0.5643], ["N", 0.3341, 0.5151, 0.5619], ["N", 0.5039, 0.8453, 0.5657], ["N", 0.4962, 0.3311, 0.564], ["N", 0.6548, 0.6543, 0.5657], ["N", 0.8308, 0.9957, 0.5645], ["N", 0.6653, 0.1724, 0.5625], ["N", 0.8389, 0.5006, 0.5658], ["N", 0.9928, 0.8343, 0.5647], ["N", 0.002, 0.3209, 0.5659], ["Ga", 0.1675, 0.666, 0.5244], ["Ga", 0.331, 0.9976, 0.5228], ["Ga", 0.1684, 0.1664, 0.5242], ["Ga", 0.3329, 0.5029, 0.523], ["Ga", 0.5, 0.8346, 0.5251], ["Ga", 0.4978, 0.3329, 0.5232], ["Ga", 0.6636, 0.6655, 0.5243], ["Ga", 0.8329, 0.9993, 0.5246], ["Ga", 0.6668, 0.1658, 0.5229], ["Ga", 0.8361, 0.5006, 0.5234], ["Ga", 0.001, 0.8355, 0.524], ["Ga", 0.0004, 0.3309, 0.5251], ["N", 0.0, 0.5, 0.5104], ["N", 0.1667, 0.8333, 0.5104], ["N", 0.0, 0.0, 0.5104], ["N", 0.1667, 0.3333, 0.5104], ["N", 0.3333, 0.6667, 0.5104], ["N", 0.3333, 0.1667, 0.5104], ["N", 0.5, 0.5, 0.5104], ["N", 0.6667, 0.8333, 0.5104], ["N", 0.5, 0.0, 0.5104], ["N", 0.6667, 0.3333, 0.5104], ["N", 0.8333, 0.6667, 0.5104], ["N", 0.8333, 0.1667, 0.5104], ["Ga", 0.0, 0.5, 0.4702], ["Ga", 0.1667, 0.8333, 0.4702], ["Ga", 0.0, 0.0, 0.4702], ["Ga", 0.1667, 0.3333, 0.4702], ["Ga", 0.3333, 0.6667, 0.4702], ["Ga", 0.3333, 0.1667, 0.4702], ["Ga", 0.5, 0.5, 0.4702], ["Ga", 0.6667, 0.8333, 0.4702], ["Ga", 0.5, 0.0, 0.4702], ["Ga", 0.6667, 0.3333, 0.4702], ["Ga", 0.8333, 0.6667, 0.4702], ["Ga", 0.8333, 0.1667, 0.4702], ["N", 0.1667, 0.6667, 0.457], ["N", 0.3333, 1.0, 0.457], ["N", 0.1667, 0.1667, 0.457], ["N", 0.3333, 0.5, 0.457], ["N", 0.5, 0.8333, 0.457], ["N", 0.5, 0.3333, 0.457], ["N", 0.6667, 0.6667, 0.457], ["N", 0.8333, 1.0, 0.457], ["N", 0.6667, 0.1667, 0.457], ["N", 0.8333, 0.5, 0.457], ["N", 0.0, 0.8333, 0.457], ["N", 1.0, 0.3333, 0.457], ["Ga", 0.1667, 0.6667, 0.4168], ["Ga", 0.3333, 1.0, 0.4168], ["Ga", 0.1667, 0.1667, 0.4168], ["Ga", 0.3333, 0.5, 0.4168], ["Ga", 0.5, 0.8333, 0.4168], ["Ga", 0.5, 0.3333, 0.4168], ["Ga", 0.6667, 0.6667, 0.4168], ["Ga", 0.8333, 1.0, 0.4168], ["Ga", 0.6667, 0.1667, 0.4168], ["Ga", 0.8333, 0.5, 0.4168], ["Ga", 0.0, 0.8333, 0.4168], ["Ga", 1.0, 0.3333, 0.4168], ["N", 0.0, 0.5, 0.4036], ["N", 0.1667, 0.8333, 0.4036], ["N", 0.0, 0.0, 0.4036], ["N", 0.1667, 0.3333, 0.4036], ["N", 0.3333, 0.6667, 0.4036], ["N", 0.3333, 0.1667, 0.4036], ["N", 0.5, 0.5, 0.4036], ["N", 0.6667, 0.8333, 0.4036], ["N", 0.5, 0.0, 0.4036], ["N", 0.6667, 0.3333, 0.4036], ["N", 0.8333, 0.6667, 0.4036], ["N", 0.8333, 0.1667, 0.4036], ["Ga", 0.0, 0.5, 0.3634], ["Ga", 0.1667, 0.8333, 0.3634], ["Ga", 0.0, 0.0, 0.3634], ["Ga", 0.1667, 0.3333, 0.3634], ["Ga", 0.3333, 0.6667, 0.3634], ["Ga", 0.3333, 0.1667, 0.3634], ["Ga", 0.5, 0.5, 0.3634], ["Ga", 0.6667, 0.8333, 0.3634], ["Ga", 0.5, 0.0, 0.3634], ["Ga", 0.6667, 0.3333, 0.3634], ["Ga", 0.8333, 0.6667, 0.3634], ["Ga", 0.8333, 0.1667, 0.3634], ["N", 0.1667, 0.6667, 0.3502], ["N", 0.3333, 1.0, 0.3502], ["N", 0.1667, 0.1667, 0.3502], ["N", 0.3333, 0.5, 0.3502], ["N", 0.5, 0.8333, 0.3502], ["N", 0.5, 0.3333, 0.3502], ["N", 0.6667, 0.6667, 0.3502], ["N", 0.8333, 1.0, 0.3502], ["N", 0.6667, 0.1667, 0.3502], ["N", 0.8333, 0.5, 0.3502], ["N", 0.0, 0.8333, 0.3502], ["N", 1.0, 0.3333, 0.3502], ["H", 0.3333, 1.0, 0.3292], ["H", 0.1667, 0.1667, 0.3292], ["H", 0.3333, 0.5, 0.3292], ["H", 0.5, 0.8333, 0.3292], ["H", 0.6667, 0.6667, 0.3292], ["H", 0.6667, 0.1667, 0.3292], ["H", 0.8333, 0.5, 0.3292], ["H", 0.0, 0.8333, 0.3292], ["H", 1.0, 0.3333, 0.3292], ["Ga", 0.0031, 0.4976, 0.9982], ["Ga", 0.1773, 0.8334, 0.996], ["Ga", 0.0023, 0.0007, 0.0056], ["Ga", 0.1662, 0.3382, 0.9979], ["Ga", 0.3354, 0.6688, 0.0098], ["Ga", 0.3301, 0.1606, 0.9977], ["Ga", 0.4993, 0.5097, 0.9971], ["Ga", 0.6707, 0.8319, 0.9969], ["Ga", 0.5019, 0.0078, 0.9976], ["Ga", 0.6657, 0.3346, 0.0095], ["Ga", 0.8326, 0.6631, 0.9974], ["Ga", 0.8378, 0.1697, 0.9969], ["N", 0.1653, 0.6657, 0.0139], ["N", 0.3345, 0.0001, 0.013], ["N", 0.1683, 0.1705, 0.0127], ["N", 0.3334, 0.4996, 0.0146], ["N", 0.5054, 0.8389, 0.0121], ["N", 0.4963, 0.3361, 0.0116], ["N", 0.6692, 0.6674, 0.0126], ["N", 0.8339, 0.001, 0.0123], ["N", 0.6713, 0.1683, 0.0139], ["N", 0.8373, 0.5012, 0.0137], ["N", 0.0048, 0.8323, 0.011], ["N", 0.0001, 0.3319, 0.0131], ["Ga", 0.1636, 0.6665, 0.0539], ["Ga", 0.3332, 0.9996, 0.0524], ["Ga", 0.1681, 0.1689, 0.0532], ["Ga", 0.333, 0.4971, 0.0542], ["Ga", 0.504, 0.8374, 0.0533], ["Ga", 0.4962, 0.3338, 0.0532], ["Ga", 0.667, 0.6667, 0.0522], ["Ga", 0.8321, 0.0005, 0.053], ["Ga", 0.6678, 0.1644, 0.0538], ["Ga", 0.8367, 0.5028, 0.0538], ["Ga", 0.001, 0.8316, 0.0525], ["Ga", 0.9999, 0.3329, 0.0525], ["N", 0.0, 0.5, 0.0666], ["N", 0.1667, 0.8333, 0.0666], ["N", 0.0, 0.0, 0.0666], ["N", 0.1667, 0.3333, 0.0666], ["N", 0.3333, 0.6667, 0.0666], ["N", 0.3333, 0.1667, 0.0666], ["N", 0.5, 0.5, 0.0666], ["N", 0.6667, 0.8333, 0.0666], ["N", 0.5, 0.0, 0.0666], ["N", 0.6667, 0.3333, 0.0666], ["N", 0.8333, 0.6667, 0.0666], ["N", 0.8333, 0.1667, 0.0666], ["Ga", 0.0, 0.5, 0.1068], ["Ga", 0.1667, 0.8333, 0.1068], ["Ga", 0.0, 0.0, 0.1068], ["Ga", 0.1667, 0.3333, 0.1068], ["Ga", 0.3333, 0.6667, 0.1068], ["Ga", 0.3333, 0.1667, 0.1068], ["Ga", 0.5, 0.5, 0.1068], ["Ga", 0.6667, 0.8333, 0.1068], ["Ga", 0.5, 0.0, 0.1068], ["Ga", 0.6667, 0.3333, 0.1068], ["Ga", 0.8333, 0.6667, 0.1068], ["Ga", 0.8333, 0.1667, 0.1068], ["N", 0.1667, 0.6667, 0.12], ["N", 0.3333, 1.0, 0.12], ["N", 0.1667, 0.1667, 0.12], ["N", 0.3333, 0.5, 0.12], ["N", 0.5, 0.8333, 0.12], ["N", 0.5, 0.3333, 0.12], ["N", 0.6667, 0.6667, 0.12], ["N", 0.8333, 1.0, 0.12], ["N", 0.6667, 0.1667, 0.12], ["N", 0.8333, 0.5, 0.12], ["N", 0.0, 0.8333, 0.12], ["N", 1.0, 0.3333, 0.12], ["Ga", 0.1667, 0.6667, 0.1602], ["Ga", 0.3333, 1.0, 0.1602], ["Ga", 0.1667, 0.1667, 0.1602], ["Ga", 0.3333, 0.5, 0.1602], ["Ga", 0.5, 0.8333, 0.1602], ["Ga", 0.5, 0.3333, 0.1602], ["Ga", 0.6667, 0.6667, 0.1602], ["Ga", 0.8333, 1.0, 0.1602], ["Ga", 0.6667, 0.1667, 0.1602], ["Ga", 0.8333, 0.5, 0.1602], ["Ga", 0.0, 0.8333, 0.1602], ["Ga", 1.0, 0.3333, 0.1602], ["N", 0.0, 0.5, 0.1734], ["N", 0.1667, 0.8333, 0.1734], ["N", 0.0, 0.0, 0.1734], ["N", 0.1667, 0.3333, 0.1734], ["N", 0.3333, 0.6667, 0.1734], ["N", 0.3333, 0.1667, 0.1734], ["N", 0.5, 0.5, 0.1734], ["N", 0.6667, 0.8333, 0.1734], ["N", 0.5, 0.0, 0.1734], ["N", 0.6667, 0.3333, 0.1734], ["N", 0.8333, 0.6667, 0.1734], ["N", 0.8333, 0.1667, 0.1734], ["Ga", 0.0, 0.5, 0.2136], ["Ga", 0.1667, 0.8333, 0.2136], ["Ga", 0.0, 0.0, 0.2136], ["Ga", 0.1667, 0.3333, 0.2136], ["Ga", 0.3333, 0.6667, 0.2136], ["Ga", 0.3333, 0.1667, 0.2136], ["Ga", 0.5, 0.5, 0.2136], ["Ga", 0.6667, 0.8333, 0.2136], ["Ga", 0.5, 0.0, 0.2136], ["Ga", 0.6667, 0.3333, 0.2136], ["Ga", 0.8333, 0.6667, 0.2136], ["Ga", 0.8333, 0.1667, 0.2136], ["N", 0.1667, 0.6667, 0.2268], ["N", 0.3333, 1.0, 0.2268], ["N", 0.1667, 0.1667, 0.2268], ["N", 0.3333, 0.5, 0.2268], ["N", 0.5, 0.8333, 0.2268], ["N", 0.5, 0.3333, 0.2268], ["N", 0.6667, 0.6667, 0.2268], ["N", 0.8333, 1.0, 0.2268], ["N", 0.6667, 0.1667, 0.2268], ["N", 0.8333, 0.5, 0.2268], ["N", 0.0, 0.8333, 0.2268], ["N", 1.0, 0.3333, 0.2268], ["H", 0.3333, 1.0, 0.2478], ["H", 0.1667, 0.1667, 0.2478], ["H", 0.3333, 0.5, 0.2478], ["H", 0.5, 0.8333, 0.2478], ["H", 0.6667, 0.6667, 0.2478], ["H", 0.6667, 0.1667, 0.2478], ["H", 0.8333, 0.5, 0.2478], ["H", 0.0, 0.8333, 0.2478], ["H", 1.0, 0.3333, 0.2478], ["O", 0.5825, 0.4034, 0.9306], ["La", 0.7807, 0.6225, 0.6733], ["O", 0.605, 0.1643, 0.6692], ["O", 0.8568, 0.4329, 0.9115], ["O", 0.5368, 0.5158, 0.6869], ["O", 0.2097, 0.5201, 0.903], ["La", 0.6147, 0.9962, 0.7879], ["La", 0.3739, 0.8757, 0.7241], ["O", 0.8897, 0.7524, 0.9016], ["O", 0.1802, 0.2222, 0.7411], ["O", 0.0141, 0.4578, 0.6164], ["O", 0.1523, 0.7224, 0.7391], ["O", 0.3516, 0.7105, 0.6174], ["O", 0.4401, 0.1013, 0.6066], ["O", 0.9054, 0.334, 0.7327], ["Sr", 0.1704, 0.7644, 0.7889], ["O", 0.2999, 0.8684, 0.6673], ["La", 0.2363, 0.34, 0.8674], ["O", 0.8245, 0.4957, 0.8479], ["La", 0.3238, 0.0785, 0.8502], ["O", 0.8358, 0.1764, 0.9597], ["La", 0.9792, 0.7273, 0.8554], ["O", 0.8774, 0.0343, 0.7133], ["O", 0.4716, 0.333, 0.7764], ["O", 0.9102, 0.575, 0.7828], ["O", 0.6272, 0.1648, 0.9079], ["Sr", 0.7029, 0.1096, 0.8577], ["La", 0.3071, 0.1205, 0.7651], ["O", 0.5678, 0.5608, 0.8854], ["O", 0.8249, 0.6323, 0.9612], ["Sr", 0.6709, 0.391, 0.8056], ["Sr", 0.4507, 0.2511, 0.686], ["La", 0.3167, 0.7224, 0.8685], ["O", 0.2105, 0.8112, 0.9607], ["O", 0.6156, 0.8701, 0.6732], ["Sr", 0.3531, 1.0, 0.9246], ["Sr", 0.0781, 0.0076, 0.7075], ["La", 0.1453, 0.6427, 0.65], ["O", 0.1033, 0.3419, 0.7936], ["O", 0.696, 0.4741, 0.6338], ["O", 0.9122, 0.2094, 0.6609], ["La", 0.7883, 0.3332, 0.64], ["La", 0.0141, 0.3416, 0.9252], ["O", 0.6684, 0.8006, 0.6163], ["La", 0.5005, 0.9535, 0.6435], ["La", 0.9747, 0.1983, 0.7568], ["O", 0.3684, 0.2252, 0.8883], ["La", 0.9822, 0.4114, 0.823], ["O", 0.8235, 0.7021, 0.7243], ["O", 0.4277, 0.8217, 0.9139], ["O", 0.0049, 0.4935, 0.9614], ["O", 0.1, 0.0355, 0.8591], ["La", 0.9303, 0.5596, 0.7356], ["O", 0.117, 0.7831, 0.6141], ["O", 0.4714, 0.5397, 0.9617], ["La", 0.3666, 0.4474, 0.7976], ["O", 0.2773, 0.2491, 0.8258], ["Sr", 0.3104, 0.6407, 0.9454], ["O", 0.1116, 0.9497, 0.7957], ["O", 0.1105, 0.2099, 0.9108], ["Sr", 0.1693, 0.9781, 0.6417], ["Sr", 0.3212, 0.4648, 0.7126], ["O", 0.9913, 0.2438, 0.8532], ["O", 0.3049, 0.1432, 0.9611], ["O", 0.443, 0.6893, 0.733], ["O", 0.3317, 0.067, 0.72], ["Sr", 0.8294, 0.7544, 0.7853], ["O", 0.2471, 0.5103, 0.6671], ["La", 0.0149, 0.0729, 0.8187], ["O", 0.0309, 0.0643, 0.6147], ["O", 0.1331, 0.6582, 0.8354], ["O", 0.6224, 0.9966, 0.7362], ["O", 0.7347, 0.1084, 0.6131], ["O", 0.3947, 0.9577, 0.7732], ["La", 0.8302, 0.9725, 0.6465], ["O", 0.5562, 0.2168, 0.8455], ["La", 0.6364, 0.3785, 0.8813], ["Sr", 0.0137, 0.6714, 0.9293], ["O", 0.2137, 0.8578, 0.8815], ["O", 0.535, 0.8833, 0.8362], ["O", 0.5302, 0.0555, 0.9622], ["O", 0.8259, 0.9781, 0.7813], ["O", 0.7393, 0.944, 0.8883], ["La", 0.6466, 0.9807, 0.9287], ["O", 0.943, 0.8615, 0.6653], ["O", 0.6819, 0.8348, 0.96], ["O", 0.8555, 0.8311, 0.8358], ["O", 0.7675, 0.2147, 0.8056], ["La", 0.716, 0.3231, 0.9463], ["O", 0.3315, 0.3913, 0.607], ["O", 0.1803, 0.3669, 0.9615], ["O", 0.6046, 0.5986, 0.8082], ["La", 0.7679, 0.1596, 0.7026], ["La", 0.6733, 0.6503, 0.9283], ["La", 0.9593, 0.9875, 0.8938], ["O", 0.912, 0.5158, 0.6756], ["La", 0.6695, 0.8081, 0.72], ["O", 0.2185, 0.1851, 0.6703], ["Sr", 0.4796, 0.6095, 0.6446], ["La", 0.3376, 0.3184, 0.9332], ["O", 0.3478, 0.5453, 0.842], ["La", 0.1379, 0.3002, 0.6451], ["La", 0.6171, 0.7185, 0.848]]}, "definitions": "The barrier for holes is the channel's valence edge less the insulator's, and that for electrons is the insulator's conduction edge less the channel's. By our own rule, the glass's valence edge passes over one filled level for every 20 anions, which in oxides usually puts it 0.2 to 0.7 eV under the highest, and with nitrogen can put it further. Its conduction edge passes over up to as many empty levels that are spread over fewer than ten atoms.", "notes_on_the_results": {"caveats": ["Half or more of this design's stacks partly crystallised, so its mean barriers aren't those of a wholly amorphous insulator."]}, "run_times": ["r²SCAN and HSE06 on the channel's crystal (4 atoms): 11 s on 16 vCPUs (Intel Xeon).", "melt, quench and vibrations of the glass with PET-MAD, 6 runs (94 atoms): 1,243 to 1,308 s each on 4 vCPUs (AMD EPYC).", "r²SCAN relaxation of the glass in the DFT code, 6 runs (94 atoms): 327 to 1,416 s each on 16 vCPUs (Intel Xeon).", "levels of the glass in the DFT code, once with HSE06 and twice with dielectric-dependent PBE0, 6 runs (94 atoms): 475 to 871 s each on 16 vCPUs (Intel Xeon).", "melt and quench of the insulator on the channel with PET-MAD, 10 runs (271 atoms): 1,088 to 3,367 s each on 16 vCPUs (AMD EPYC).", "r²SCAN relaxation of the stack in the DFT code, 10 runs (361 atoms): 724 to 1,873 s each on 16 vCPUs (Intel Xeon)."]}